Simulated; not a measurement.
{"title": "A matched pair for the selective deposition of HfO₂: HfCp₂Cl₂, with no inhibitor, on oxidised Ru and on SiO₂", "precursor": "HfCp₂Cl₂ [dichlorobis(cyclopentadienyl)hafnium]", "series": ["Selective deposition: HfCp₂Cl₂ [dichlorobis(cyclopentadienyl)hafnium], with no inhibitor, on two surfaces. The first is each member in turn, and the second is amorphous SiO₂ with 4.1 OH per nm²", "Selective deposition: each precursor, with no inhibitor, on two surfaces. The first is a disordered RuO₂ layer on Ru(0001), with 3.8 OH per nm² (a model of ruthenium's native oxide), and the second is amorphous SiO₂ with 4.1 OH per nm²"], "method": "Plane-wave PAW DFT, on periodic slabs. Learned potentials quenched any glass and proposed the poses and paths, and r²SCAN+rVV10 refined the lowest, so it gives the structures, bond lengths and charges. The other functionals' energies are single points on those structures, with hybrids only where the slab has a gap. A lower pose or path may exist, and only a few sorts of first reaction were searched.", "known_errors": "Such calculations failed our test of whether they predict a measured selectivity. A kinetic rule, which we fixed beforehand, turned their energies into a call of growth on one surface, on the other, or with no selectivity. It was right for 22 of 50 published cases (44%), where always saying “no selectivity” is right for 25. Of the 25 selective cases it got 6 and had 3 backwards, and it called 9 of the other 25 selective. Where all the functionals agreed it was right for 19 of 38. On 24 further cases it got 11, as does that same guess. This tests the slabs, the energies and that rule together, and says nothing of any one energy's accuracy. The simpler comparisons of rates that are given here weren't tested themselves, and neither they nor the methods' agreement should be read as a forecast of whether or where a film grows. Each surface is one small, ideal patch, which is taken to stay as it is. A rate is that of the most reactive site that was found, however scarce, so a face with few such sites can seem as reactive as one with many. Steps, grain boundaries, dirt, later reactions, the precursor's decomposition in the gas and the growth of nuclei are left out, so a ratio of first steps' rates isn't a film's selectivity. This method's transition states missed our check against measurements: r²SCAN+rVV10 put 18 of 19, mostly of small molecules on silicon and metals, lower against the gas than experiments do, and was off by 0.38 eV on average (76% of their mean size, or 3.7 decades in a rate at 250 °C), and rev-vdW-DF2 by 0.30 eV (59%). A second check judged r²SCAN+rVV10's mean errors by pass marks that we fixed beforehand. Its measurements are mostly of small molecules, and its desorptions mostly of weakly bound ones, near 200 K. The 55 free-energy barriers to desorption from metals were 22% off, mostly too high, which passes, but is no better than guessing one value for all (rev-vdW-DF2 was 30% off, mostly too low, and misses). Without Au and Ag r²SCAN+rVV10's error is 32%, which would miss. The 31 on bare oxides and graphite were 18% off, which passes (rev-vdW-DF2 was 29% off, and misses). The 20 prefactors of desorption were 1.5 decades off, mostly too high, which only just passes, but is no better than guessing one value for all. The 16 free-energy barriers to a first reaction on metals were 26% off, mostly too low, which misses (rev-vdW-DF2 was 26% off, mostly too low, and misses). The 14 free-energy barriers to a layer's decomposition on metals were 51% off, mostly too high, which misses, and is no better than guessing one value for all (rev-vdW-DF2 was 50% off, and misses). The worst was four times too high, in a perfect layer that left its fragments no free site, and 3 more layers gave no value. The 10 chances that a precursor reacts at a collision were 4.2 decades off, too high in 8, which misses, and is no better than guessing one value for all (rev-vdW-DF2 was 4.0 decades off, too high in 8, and misses). About half of those references are our estimates from the dose that saturates a face, whereas the calculation is for its best site. The 12 chances that H₂ or CH₄ reacts at a collision with a metal were 1.6 decades off, too high in 12, which passes (rev-vdW-DF2 was 1.0 decades off, too high in 10, and passes). The 43 full layers' densities were 27% off, which misses. On metals the outcome was right for 42 of 43 molecules that react on heating, and 18 of 27 that leave whole, which misses. Another 5 of its slowest cases hadn't ended. No rate was checked for a precursor of Mo, Ru or Hf, on a native oxide, or for any precursor on a layer. The SiO₂ slab isn't in its lowest form. The values here count from the slab as it was prepared, unless they say otherwise.", "definitions": "Energies are electronic ones, in eV, with no zero-point term. A binding energy, a top and a reaction energy count from the surface and the molecule apart, and are negative where they lie lower. A reaction's top is its highest saddle, or what stands in for one, and its products may lie higher still. Its barrier is that top above the whole molecule's bound state, as it's given. No barrier was searched between that state and the gas or a path's start, so the desorption barrier is taken as the binding's size. A reaction's values are those of the site where its path was followed, and its product may lie lower at another. A table of the fastest reaction's rates takes each method's own fastest at each temperature. A star marks what is bound to the surface, and ·H a molecule or ligand that has taken up a hydrogen.", "rates": {"about": "Rates are by transition-state theory, from each named method's energies on r²SCAN+rVV10's structures, with a value for each temperature. The spread is the range of the methods' logarithms. rev-vdW-DF2 and optB88-vdW are close kin, so their agreement shows little. Gases are ideal, with their translation, rigid rotation, symmetry number and spin. Calculated vibrations are r²SCAN+rVV10's harmonic ones, of the whole molecule and of the surface's light atoms that it engages. A small imaginary one counts as real, and any under 50 cm⁻¹ is raised to that. Estimated vibrations come from a rule of ours, which turns a gas's rigid motions into soft vibrations and is fitted to calculated ones, so their prefactors are only typical ones. On 919 calculated states, most of them outside that fit, it misses the free energy's thermal part by 12% on average (about 13-fold in a rate at 280 °C), and by far more with bulky ligands, so it's shifted to match a like calculated state where there is one. Every site is taken to cover 0.2 nm², to match the calculated one, to ignore its neighbours and to trap each molecule that strikes it while it's empty. Desorption follows from that by detailed balance. “At once” marks a constant over kT/h, about 10¹³ s⁻¹, where this theory fails and no spread is given. A reaction's rate is how fast an unreacted site is converted for good, if that were its only reaction. A product can fall back until its by-product leaves, or until a further step uses it up, which is assumed to take a second. Only the time that a site spends unreacted is counted, so a rate can exceed that step's. A reaction with no barrier, whose product lies below the bound molecule, is taken straight from the gas, with no wait as that molecule, so its rate is an upper limit. The rate includes the wait for a molecule, so it can't exceed the collisions, and methods that all reach that limit may still differ on the barrier. Tunnelling, other conformers and a weakly bound molecule's free gliding are left out, so the spread isn't the whole error. These are single steps on an ideal face, and not rates of growth.", "celsius": [150, 250, 350], "pressures_Pa": {"precursor": 10}}, "surfaces": {"oxidised Ru": {"is": "a disordered RuO₂ layer on Ru(0001), with 3.8 OH per nm² (a model of ruthenium's native oxide)", "note": "This is one patch of 1.6 nm², whose sites differ from each other and from other patches', and it has many forms of much the same energy. Its thickness and oxygen content were set, and not calculated. In r²SCAN+rVV10 some of its Ru have weak moments, which weren't checked against a measurement.", "work_function_eV": {"r²SCAN+rVV10": 5.54}}, "SiO₂": {"is": "amorphous SiO₂ with 4.1 OH per nm²", "note": "This is one patch of 1.5 nm² of one glass, whose sites differ from each other and from other patches'. It has strained small rings, and hollows about 5 Å deep.", "its_form_here": "These are the values of another form of the surface, 0.02 eV below the prepared one in r²SCAN+rVV10, to which it relaxed once a molecule was taken off.", "slab's_band_edges_from_the_vacuum_eV": {"r²SCAN+rVV10": {"highest_filled": -7.93, "lowest_empty": -1.73}, "HSE06-D3(BJ)": {"highest_filled": -8.87, "lowest_empty": -1.55}}}}, "precursor_on_the_clean_surfaces": {"oxidised Ru": {"cell": "1.57 nm², 132 atoms before the gas, 1×1 k-points and 540 eV", "doubts": ["Some of these results are doubtful; see the notes after them."], "whole_molecule": {"held_by": "1 bond between its Hf and the face's O and 2 bonds between its Cl and the face's Ru", "shortest_distances_Å": {"its Hf to the face's O": 2.15, "its Cl to the face's Ru": 2.57}, "its_most_stretched_bond": "Hf–Cl, by 17%", "bader_charge_of_the_bound_molecule_e": 0.28, "binding_energy_eV": {"r²SCAN+rVV10": -1.53, "rev-vdW-DF2": -1.23, "optB88-vdW": -1.52, "spread": "0.30 eV (20%)"}, "vibrations": "calculated", "desorption": {"log10_prefactor_per_second_at_250_C": 18.2, "log10_rate_constant_per_second": {"r²SCAN+rVV10": [1.3, 4.5, 6.7], "rev-vdW-DF2": [4.9, 7.5, 9.2], "optB88-vdW": [1.4, 4.6, 6.8], "spread": [3.6, 3.0, 2.5]}}}, "fastest_reaction_by_r²SCAN+rVV10_at_250_C": {"equation": "O–H* + HfCp₂Cl₂ → O–Hf(C₅H₅)₂Cl* + HCl", "doubts": ["Some of these results are doubtful; see the notes after them."], "sort": "exchange of its Cl with the face's O–H", "lengths_at_its_top_Å": {"O–H, parting": 1.37, "H–Cl, forming": 1.46, "Hf–O, forming": 1.99}, "barrier_eV": {"r²SCAN+rVV10": 0.78, "rev-vdW-DF2": 0.72, "optB88-vdW": 0.72, "spread": "0.06 eV (8%)"}, "top_eV": {"r²SCAN+rVV10": -0.75, "rev-vdW-DF2": -0.5, "optB88-vdW": -0.8, "spread": "0.30 eV (40%)"}, "reaction_energy_with_the_by_product_in_the_gas_eV": {"r²SCAN+rVV10": -0.49, "rev-vdW-DF2": -0.29, "optB88-vdW": -0.55, "spread": "0.26 eV (53%)"}, "desorption_barrier_of_the_by_product_eV": {"r²SCAN+rVV10": 0.54, "rev-vdW-DF2": 0.51, "optB88-vdW": 0.56, "spread": "0.05 eV (9%)"}, "vibrations": "calculated", "log10_prefactor_per_second_at_250_C": 13.1, "notes_on_the_results": {"doubts": ["Another proposed path, which might be lower, came to nothing in DFT."]}}, "log10_rate_of_the_fastest_reaction_per_site_per_second": {"r²SCAN+rVV10": [4.1, 4.1, 4.0], "rev-vdW-DF2": [4.1, 3.8, 3.2], "optB88-vdW": [4.1, 4.1, 4.0], "spread": [0.0, 0.3, 0.8]}, "other_reactions": [{"equation": "HfCp₂Cl₂ → Hf(C₅H₅)₂Cl* + Cl*", "r²SCAN+rVV10": {"reaction_energy_eV": -1.6}, "notes_on_the_results": {"doubts": ["No barrier was found.", "At 250 °C its product mostly falls back."]}}, {"equation": "HfCp₂Cl₂ → Hf(C₅H₅)Cl₂* + C₅H₅*, with further changes of bonds", "doubts": ["Some of these results are doubtful; see the notes after them."], "r²SCAN+rVV10": {"top_eV": -0.51, "reaction_energy_eV": -1.91}, "notes_on_the_results": {"doubts": ["At 250 °C its product mostly falls back.", "Another proposed path, which might be lower, came to nothing in DFT.", "Bonds other than its own changed too, and the energies include that."]}}], "notes_on_the_results": {"doubts": ["The face has rearranged under the bound molecule, in that 2 of its Ru–O bonds parted. The binding includes that, and no barrier to it was searched for."]}}, "SiO₂": {"cell": "1.45 nm², 101 atoms before the gas, 1×1 k-points and 540 eV", "whole_molecule": {"held_by": "1 hydrogen bond between its Cl and the face's H", "shortest_distances_Å": {"its Cl to the face's H": 2.09}, "bader_charge_of_the_bound_molecule_e": 0.07, "binding_energy_eV": {"r²SCAN+rVV10": -1.31, "rev-vdW-DF2": -1.22, "optB88-vdW": -1.56, "HSE06-D3(BJ)": -1.51, "ωB97M-V": -1.39, "spread": "0.34 eV (26%)"}, "vibrations": "calculated", "desorption": {"log10_prefactor_per_second_at_250_C": 18.4, "log10_rate_constant_per_second": {"r²SCAN+rVV10": [4.0, 6.7, 8.6], "rev-vdW-DF2": [5.1, 7.6, 9.3], "optB88-vdW": [1.0, 4.3, 6.6], "HSE06-D3(BJ)": [1.6, 4.8, 7.0], "ωB97M-V": [3.0, 6.0, 7.9], "spread": [4.1, 3.3, 2.7]}}}, "fastest_reaction_by_r²SCAN+rVV10_at_250_C": {"equation": "O–H* + HfCp₂Cl₂ → O–Hf(C₅H₅)₂Cl* + HCl", "sort": "exchange of its Cl with the face's O–H", "lengths_at_its_top_Å": {"O–H, parting": 1.08, "H–Cl, forming": 1.72, "Hf–O, forming": 2.19}, "barrier_eV": {"r²SCAN+rVV10": 0.87, "rev-vdW-DF2": 0.93, "optB88-vdW": 1.03, "HSE06-D3(BJ)": 1.04, "ωB97M-V": 0.96, "spread": "0.17 eV (20%)"}, "top_eV": {"r²SCAN+rVV10": -0.45, "rev-vdW-DF2": -0.29, "optB88-vdW": -0.53, "HSE06-D3(BJ)": -0.47, "ωB97M-V": -0.43, "spread": "0.24 eV (53%)"}, "reaction_energy_with_the_by_product_in_the_gas_eV": {"r²SCAN+rVV10": -0.23, "rev-vdW-DF2": -0.16, "optB88-vdW": -0.34, "HSE06-D3(BJ)": -0.26, "ωB97M-V": -0.26, "spread": "0.18 eV (78%)"}, "desorption_barrier_of_the_by_product_eV": {"r²SCAN+rVV10": 0.3, "rev-vdW-DF2": 0.26, "optB88-vdW": 0.33, "HSE06-D3(BJ)": 0.27, "ωB97M-V": 0.26, "spread": "0.07 eV (23%)"}, "vibrations": "calculated", "log10_prefactor_per_second_at_250_C": 11.3, "notes_on_the_results": {"doubts": ["A path with a saddle 0.41 eV lower was passed over, for its poorer product or its other stages."]}}, "log10_rate_of_the_fastest_reaction_per_site_per_second": {"r²SCAN+rVV10": [1.7, 1.1, 0.4], "rev-vdW-DF2": [0.2, -0.4, -0.9], "optB88-vdW": [0.0, 1.7, 1.1], "HSE06-D3(BJ)": [-0.2, 1.2, 0.5], "ωB97M-V": [0.8, 0.9, 0.3], "spread": [1.9, 2.1, 2.0]}, "other_reactions": [{"equation": "O–H* + HfCp₂Cl₂ → O–Hf(C₅H₅)Cl₂* + CpH", "r²SCAN+rVV10": {"top_eV": 0.07, "reaction_energy_with_the_by_product_in_the_gas_eV": -0.76}, "notes_on_the_results": {"doubts": ["A neighbouring proton served, and at the path's end its group hasn't got the reacting group's own in return."]}}]}}, "comparison": {"about": "These are calculated steps on ideal slabs, and no forecast of whether or where a film grows, even where the methods agree. A rule that we built on such steps called 22 of 50 published cases of selective deposition rightly (44%), where always saying “no selectivity” gets 25. What follows comes from the same states as the rates above. The precursor's uptake is how often an empty site gains it for at least a second. Where the bound molecule stays that long, every collision is assumed to count, less any that a calculated saddle before that state turns back. Otherwise it's the collisions times the chance of its likeliest reaction that leaves its central atom there. It has a range where a product can fall back or carry that atom off, or where the whole molecule, if it ignored its neighbours, would fill most sites but leaves within a second, as the further step that uses that state up takes a second or no time. Where r²SCAN+rVV10 has a by-product leave within that second, its calculated exit is the further step, and gives no range.", "log10_of_the_precursor's_uptake_on_oxidised Ru_over_that_on_SiO₂": {"r²SCAN+rVV10": ["0.0 to 2.0", 3.0, 3.6], "rev-vdW-DF2": [3.8, 4.2, 4.1], "optB88-vdW": ["0.0 to 1.1", 2.2, 2.9], "spread": [3.8, 2.0, 1.2]}, "at_250_C": "By r²SCAN+rVV10, on oxidised Ru the precursor is taken up by reacting (O–H* + HfCp₂Cl₂ → O–Hf(C₅H₅)₂Cl* + HCl), at about 10^4 s⁻¹. On SiO₂ the precursor is taken up by reacting (O–H* + HfCp₂Cl₂ → O–Hf(C₅H₅)₂Cl* + HCl), at about 10^1 s⁻¹. On SiO₂ that reaction may have an easier way than the one that is given, so the rate may be too low. Its calculated uptake is at least tenfold faster on oxidised Ru by all 3 methods. It's over 1 s⁻¹ on both by r²SCAN+rVV10 and optB88-vdW."}, "run_times": {"about": "Measured hours of all the calculations that this pair draws on, most of which other records share. A card is a GPU.", "programs": ["dft", "dft", "PET-MAD-S 1.6.0", "PET-OMat-S 1.0.0", "dft-python", "dft-python", "simple-dftd3 1.7"], "r²SCAN+rVV10": {"core_hours": 3112.71, "card_hours": 0.59}, "rev-vdW-DF2": {"core_hours": 57.28}, "optB88-vdW": {"core_hours": 122.6}, "HSE06-D3(BJ)": {"core_hours": 0.11, "card_hours": 0.05}, "ωB97M-V": {"core_hours": 0.3, "card_hours": 0.12}, "searches, and other runs": {"core_hours": 1060.93, "card_hours": 0.1}}}